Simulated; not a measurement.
{"formula": "Sr5In2As6", "space_group": "Pbam", "property": "band gap", "method": {"name": "HSE06, without phonons or spin–orbit coupling, but for the values that name the coupling", "program": "dft", "known_error": "In our tests on 27 semiconductors to which it gave under 1 eV, HSE06 missed the measured gap by 0.2 eV on average."}, "notes": ["HSE06's band edges were sought on its k-mesh, at points where the ground state's bands lie at or near their edges, and where its own levels pointed to a narrower gap. So a place that symmetry doesn't fix is usually taken from those bands, and is only rough.", "Coordinates of k are in the reciprocal axes of the conventional cell."], "structure": {"cell": {"a": 12.029, "b": 13.931, "c": 4.386}, "sites": [["Sr", "2a", 0, 0, 0], ["Sr", "4g", 0.0862, 0.2532, 0], ["Sr", "4g", 0.1758, 0.5145, 0], ["In", "4h", 0.1714, 0.7147, 0.5], ["As", "4g", 0.1623, 0.8224, 0], ["As", "4h", 0.0192, 0.4115, 0.5], ["As", "4h", 0.154, 0.0991, 0.5]], "relaxed_in": "r²SCAN+rVV10", "starting_structure": "a calculated one from the Alexandria database"}, "values": {"band_gap_eV": 0.75, "gap_type": "direct", "valence_top_at": "near k = (0, 0.44, 0)", "conduction_bottom_at": "near k = (0, 0.44, 0)", "least_direct_gap_eV": 0.75, "band_gap_with_spin_orbit_eV": 0.74}, "ground_state": {"method": "r²SCAN+rVV10", "program": "dft", "energy_above_hull_meV_per_atom": 0, "band_gap_eV": 0.42, "magnetic_order": "none"}, "notes_on_the_results": {"notes": ["The gap with spin–orbit coupling is HSE06's, less the 0.01 eV that the coupling takes from the gap in r²SCAN on this structure."]}, "run_times": {"this_property": ["HSE06 single point with band energies (26 atoms, 12 k-points, bands at 4 k-points): 38 s on 32 vCPUs (AMD EPYC).", "r²SCAN single point (26 atoms, 12 k-points): 19 s on 4 vCPUs (AMD EPYC).", "r²SCAN single point (26 atoms, 81 k-points): 12 s on 16 vCPUs (AMD EPYC).", "r²SCAN single point with band energies, 3 runs (26 atoms, 40 k-points): from 12 s (bands at 14 k-points) to 46 s (bands at 71 k-points) on 16 vCPUs (AMD EPYC), summing to 77 s.", "r²SCAN+SOC single point with band energies (26 atoms, 24 k-points, with a search for the band edges over many further k-points): 48 s on 16 vCPUs (AMD EPYC).", "Together these used 58 vCPU-minutes.", "Of these, the runs added for a study of the band edges with spin–orbit coupling (methods run: r²SCAN, r²SCAN+SOC) used 38 vCPU-minutes.", "A calculation may also rest on runs that weren't added for it."]}}